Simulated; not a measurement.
{"formula": "Au3SnSb", "space_group": "P2_1/m", "property": "Mössbauer parameters", "of": {"nucleus": "119Sn"}, "method": {"name": "r²SCAN+rVV10", "program": "dft", "known_error": "In our tests its isomer shifts missed 27 measured ones by 0.12 mm/s on average, and its splittings were typically a quarter off, and too large for tin(II)."}, "notes": ["The parameters are for atoms at rest. Velocities are for the γ ray of 23.87 keV. The splitting has the sign of eQVzz, for the excited level's tabulated quadrupole moment Q of −132 mb (Stone, IAEA, INDC(NDS)-0833, 2021).", "The isomer shift is against CaSnO₃ or SnO₂, from the density at the nucleus by a straight line that is fitted to the measured shifts of 27 sites. How well it ranks similar crystals hasn't been tested.", "Spin–orbit coupling is left out, which can move the gradients at and beside Au, Sn and Sb. In our tests it moved some heavy elements' by next to nothing, and Bi's in Bi₂Se₃ by over half.", "Where the asymmetry is near 1, the signs and Vzz's axis say little."], "structure": {"cell": {"a": 4.827, "b": 7.226, "c": 7.088, "beta": 104.93}, "sites": [["Au", "2e", 0.1083, 0.25, 0.4586], ["Au", "4f", 0.2656, 0.0553, 0.1513], ["Sn", "2e", 0.724, 0.25, 0.0844], ["Sb", "2e", 0.6772, 0.25, 0.6263]], "relaxed_in": "r²SCAN+rVV10", "starting_structure": "a calculated one from the Alexandria database"}, "values": {"sites": {"Sn": {"isomer_shift_mm_per_s": 2.05, "quadrupole_splitting_mm_per_s": 0.6, "Vzz_1e21_V_per_m2": -6.5, "asymmetry": 0.84, "Vzz_axis": "along a"}}}, "ground_state": {"method": "r²SCAN+rVV10", "program": "dft", "energy_above_hull_meV_per_atom": 83, "magnetic_order": "none"}, "notes_on_the_results": {"notes": ["By Löwdin's projections, Sn's valence shell holds 1.64 s and 2.79 p electrons, of which the p orbital along the axis of Vzz holds 1.03 electrons, and the two across it 0.88 each on average. These counts move charge from anions to cations, so they compare only between sites with like neighbours, and to about 0.03 electron. In our tests an imbalance of under 0.2 electron followed the gradient poorly. In a few test crystals an s electron was worth about +3.6 mm/s of shift, and a p electron −0.4."]}, "run_times": {"this_property": ["r²SCAN+rVV10 single point with electric field gradients, 2 runs (10 atoms): 16 s (780 k-points) and 68 s (1,632 k-points) on 16 vCPUs.", "r²SCAN+rVV10 single point (10 atoms, 384 k-points): 20 s on 16 vCPUs (AMD EPYC).", "Together these used 28 vCPU-minutes."]}}